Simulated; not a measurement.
{"reaction": "Cr(OAc)3 → Cr(OAc)2 + OAc", "what": "Loss of OAc from tris(acetato)chromium as a radical, in the gas", "ligands": {"OAc": "acetato"}, "about": "Each species is calculated as one uncharged molecule in vacuum, in its lowest form found, whatever its form in a real solid, liquid or vapour. Molecules are chosen to fill series, and some have never been made.", "series": ["Loss of OAc from M(OAc)3 as a radical, in the gas", "Loss of X from CrX3 as a radical, in the gas"], "method": {"program": "The DFT code, in Gaussian basis sets, with all electrons and scalar relativity (X2C).", "structures": "Shapes, conformers and spins were searched with the learned potential OrbMol-v2. The lowest few of each spin were then relaxed in PBE0-D3(BJ), which also gave the harmonic vibrations. That used x2c-TZVPPall on C and H, and the energies' basis on other atoms.", "energies": "Single points on those structures, each with a search for lower electronic states, in x2c-TZVPPall (quadruple zeta from K on) with added diffuse functions, and with no counterpoise correction. Open shells are unrestricted, and so is a singlet where that lowers it. Each species has the spin that is lowest in ωB97M-V, which is the main method. ωB97M(2) is a double hybrid. Its second-order term can fail badly for a partly filled d shell, above all in the first row.", "CCSD(T)": "On restricted Hartree–Fock orbitals, in x2c-TZVPPall, plus MP2's change on going to x2c-QZVPPall with added diffuse functions. Hf to Hg instead have cc-pwCVTZ-PP and cc-pwCVQZ-PP, with core potentials. The valence is correlated, with any shells just under it, and the rest is frozen. It isn't extrapolated to a complete basis. Where CCSD(T)'s reference wasn't Hartree–Fock's lowest determinant, both runs of MP2 kept that reference, by maximum overlap. ", "thermal_terms": "An ideal gas at 1 bar, of rigid rotors with PBE0-D3(BJ)'s unscaled harmonic vibrations. The entropy of modes under about 100 cm⁻¹ is damped by Grimme's formula. Only one conformer counts, so entropies and free energies of floppy molecules are rough. All the methods share these terms, and the spin–orbit shift.", "charges_and_bond_orders": "Intrinsic charges and spin populations come from the DFT code's own form of intrinsic atomic orbitals, and bond orders are Wiberg–Mayer indices in similar orbitals.", "spin_orbit_coupling": "Only degenerate radicals' first-order lowering is counted, from their PBE0 orbitals, or for a free atom from the DFT code's built-in PBE atom."}, "check_against_measurements": "This reaction counts as unchecked, as the check had too few cases like it. On 30 measured transition metals' bond enthalpies (nearly all to F, Cl or methyl, and none of them to Zr or Hf), ωB97M-V is off by a mean of 18 kJ/mol (4.8%), and passes the marks that were set beforehand.", "check_of_the_search": "Of 139 random reactions that were searched again, with 2.5 times the effort and other random starts, 0 of 263 species and 2 of 32 saddles came out over 4 kJ/mol lower. The largest fall in a barrier was 41 kJ/mol (13%). The reaction enthalpies moved by a mean of 0.1 kJ/mol (0.04%). That leaves out 1 whose repeat hadn't ended.", "doubts": ["Some of these results are doubtful; see the notes after them."], "products_less_reactants": {"enthalpy_at_298_K_kJ_per_mol": {"ωB97M-V": 351.4, "PBE0-D3(BJ)": 325.7, "r²SCAN-D4": 358.3, "ωB97M(2)": 361.5, "CCSD(T)": 362.4}, "agreement": "The 5 values agree on its sign. They span 37 kJ/mol, or 10% of ωB97M-V's.", "its_parts_kJ_per_mol": {"ωB97M-V electronic energy": 363.3, "spin–orbit shift": 0.0, "PBE0-D3(BJ) zero-point energy": -14.2, "heating to 298 K": 2.4}, "PBE0-D3(BJ)_entropy_at_298_K_J_per_mol_K": 199, "ωB97M-V_Gibbs_energy_at_1_bar_kJ_per_mol": {"298 K": 292, "500 K": 251, "700 K": 211}, "D3(BJ)_dispersion's_part_of_PBE0's_value_kJ_per_mol": 9.0}, "the_broken_bond_in_PBE0-D3(BJ)": {"ligand": "OAc", "binds": "by 2 of its 2 possible donor atoms", "distances_Å": {"Cr–O": [1.996, 1.997]}, "sum_of_those_bonds'_orders": 0.78, "ligand's_intrinsic_charge_e": -0.5, "ligand's_Bader_charge_e": -0.63, "electronic_energy_to_part_the_unrelaxed_fragments_kJ_per_mol": 452, "their_relaxation_afterwards_kJ_per_mol": {"the rest": -106, "the ligand": -8}}, "ceilings_on_the_rate": {"method": "A rough ceiling, as no path was searched: the equilibrium constant, times the rate at which the two products would rejoin if every collision of hard spheres 5 Å across did so, and at most kT/h. A barrier to rejoining, a change of spin or the need to line up makes the real rate lower, perhaps by powers of ten. It's the forward rate alone, in the high-pressure limit, so a small molecule at a reactor's pressure can be far slower, and a surface far faster. The rates aren't checked against measurements, and an error of 10 kJ/mol changes one 8-fold at 300 °C. The methods share their entropies, whose error can be tenfold too, and isn't in the spread.", "200 °C": {"log10_of_the_rate_per_s": {"ωB97M-V": -18.6, "PBE0-D3(BJ)": -15.7, "r²SCAN-D4": -19.3, "ωB97M(2)": -19.7, "CCSD(T)": -19.8}, "spread_across_methods_in_powers_of_ten": 4.1, "in_ωB97M-V": {"set_by": "the products' parting", "ΔH_kJ_per_mol": 350, "log10_of_the_prefactor_of_exp(−ΔH/RT)_per_s": 20.1}}, "300 °C": {"log10_of_the_rate_per_s": {"ωB97M-V": -11.8, "PBE0-D3(BJ)": -9.5, "r²SCAN-D4": -12.5, "ωB97M(2)": -12.7, "CCSD(T)": -12.8}, "spread_across_methods_in_powers_of_ten": 3.3, "in_ωB97M-V": {"set_by": "the products' parting", "ΔH_kJ_per_mol": 349, "log10_of_the_prefactor_of_exp(−ΔH/RT)_per_s": 20.0}}, "400 °C": {"log10_of_the_rate_per_s": {"ωB97M-V": -7.1, "PBE0-D3(BJ)": -5.1, "r²SCAN-D4": -7.6, "ωB97M(2)": -7.9, "CCSD(T)": -8.0}, "spread_across_methods_in_powers_of_ten": 2.9, "in_ωB97M-V": {"set_by": "the products' parting", "ΔH_kJ_per_mol": 348, "log10_of_the_prefactor_of_exp(−ΔH/RT)_per_s": 19.9}}}, "species": [{"species": "Cr(OAc)3", "name": "tris(acetato)chromium", "formula": "C6H9CrO6", "spin": "quartet", "⟨S²⟩_in_ωB97M-V": 3.771, "spins_tried": ["doublet", "quartet"], "starts_relaxed": {"by the learned potential": 38, "by DFT, until clearly higher": 2}, "in_PBE0-D3(BJ)": {"bonds_to_the_centre": [{"ligand": "OAc", "count": 3, "binds": "by 2 of its 2 possible donor atoms", "distances_Å": {"Cr–O": [1.995, 1.996]}, "sum_of_those_bonds'_orders": 0.78, "ligand's_intrinsic_charge_e": -0.5}], "angles_degrees": {"O–Cr–O": [66, 93, 94, 102, 162]}, "centre's_charge_e": {"intrinsic": 1.5, "Bader": 1.89}, "centre's_intrinsic_spin_population": 3.02, "dipole_moment_D": 0.16, "highest_filled_level_eV": -7.96, "orbital_gap_eV": 6.73, "zero_point_energy_kJ_per_mol": 410.5, "entropy_at_298_K_J_per_mol_K": 515, "strongest_harmonic_infrared_bands_[cm⁻¹,km/mol]": [[450, 209], [719, 370], [1445, 194], [1539, 1111], [1571, 498]], "atoms_Å": "Cr 0.000 0.000 0.000; O -0.120 1.962 -0.346; C -1.103 2.012 0.454; C -1.828 3.283 0.712; O -1.455 0.925 1.004; H -1.149 4.128 0.625; H -2.608 3.390 -0.046; H -2.301 3.256 1.691; O -0.930 -0.477 -1.700; C 0.200 -0.751 -2.207; C 0.322 -1.267 -3.595; O 1.218 -0.591 -1.468; H -0.475 -0.867 -4.218; H 0.219 -2.354 -3.565; H 1.301 -1.025 -4.004; O 0.066 -1.767 0.927; C 0.903 -1.274 1.743; C 1.509 -2.094 2.824; O 1.220 -0.057 1.579; H 2.411 -2.567 2.428; H 0.820 -2.877 3.134; H 1.793 -1.463 3.663"}}, {"species": "Cr(OAc)2", "name": "bis(acetato)chromium", "formula": "C4H6CrO4", "spin": "quintet", "⟨S²⟩_in_ωB97M-V": 6.011, "spins_tried": ["singlet", "triplet", "quintet"], "starts_relaxed": {"by the learned potential": 46, "by DFT, until clearly higher": 4}, "in_PBE0-D3(BJ)": {"bonds_to_the_centre": [{"ligand": "OAc", "count": 2, "binds": "by 2 of its 2 possible donor atoms", "distances_Å": {"Cr–O": [2.025, 2.026]}, "sum_of_those_bonds'_orders": 0.68, "ligand's_intrinsic_charge_e": -0.59}], "angles_degrees": {"O–Cr–O": [65, 115, 180]}, "centre's_charge_e": {"intrinsic": 1.18, "Bader": 1.44}, "centre's_intrinsic_spin_population": 4.02, "dipole_moment_D": 0.0, "highest_filled_level_eV": -6.84, "orbital_gap_eV": 6.08, "zero_point_energy_kJ_per_mol": 271.3, "entropy_at_298_K_J_per_mol_K": 430, "strongest_harmonic_infrared_bands_[cm⁻¹,km/mol]": [[455, 164], [713, 223], [1447, 130], [1527, 643], [1580, 494]], "atoms_Å": "Cr 0.000 0.000 0.000; O -1.017 0.527 1.670; C -0.504 1.684 1.581; C -0.849 2.754 2.557; O 0.294 1.906 0.620; H -1.083 2.320 3.527; H -1.739 3.274 2.194; H -0.039 3.476 2.632; O 1.015 -0.529 -1.671; C 0.501 -1.685 -1.580; C 0.843 -2.756 -2.557; O -0.296 -1.906 -0.618; H 1.074 -2.323 -3.528; H 1.735 -3.275 -2.196; H 0.033 -3.478 -2.628"}}, {"species": "OAc", "name": "the neutral radical of the acetato ligand", "formula": "C2H3O2", "smiles": "CC([O])=O", "spin": "doublet", "⟨S²⟩_in_ωB97M-V": 0.757}], "notes_on_the_results": {"doubts": ["The DFT code warned of OAc in CCSD(T) (other roots, reference not lowest), so that method's value is less sure."]}, "run_times": ["search over shapes, conformers and spins, with the learned potential OrbMol-v2, 3 runs (7 to 22 atoms): 19 to 126 s each on 4 vCPUs (AMD EPYC, Intel Xeon).", "PBE0-D3(BJ) relaxations and vibrations, in the DFT code (22 atoms): 1,355 s on 16 vCPUs (AMD EPYC).", "single points in four functionals, with PBE0's charges and bond orders, in the DFT code (22 atoms): 274 s on 16 vCPUs (AMD EPYC).", "PBE0-D3(BJ) relaxations and vibrations, in the DFT code (15 atoms): 1,424 s on 8 vCPUs (AMD EPYC).", "single points in four functionals, with PBE0's charges and bond orders, in the DFT code (15 atoms): 229 s on 8 vCPUs (AMD EPYC).", "PBE0-D3(BJ) relaxations and vibrations, in the DFT code (7 atoms): 73 s on 4 vCPUs (AMD EPYC).", "single points in four functionals, with PBE0's charges and bond orders, in the DFT code (7 atoms): 21 s on 4 vCPUs (AMD EPYC).", "CCSD(T) in a triple-zeta basis, and MP2 in a quadruple-zeta one, in the DFT code (22 atoms): 128 s on one H200.", "CCSD(T) in a triple-zeta basis, and MP2 in a quadruple-zeta one, in the DFT code, in which at least one calculation stopped for want of memory (15 atoms): 330 s on 16 vCPUs (AMD EPYC).", "CCSD(T) in a triple-zeta basis, and MP2 in a quadruple-zeta one, in the DFT code (15 atoms): 1,490 s on 32 vCPUs (AMD EPYC).", "CCSD(T) in a triple-zeta basis, and MP2 in a quadruple-zeta one, in the DFT code, 2 runs (7 atoms): 58 to 77 s each on 8 vCPUs (AMD EPYC, Intel Xeon).", "PBE0-D3(BJ) single points of the two unrelaxed fragments, in the DFT code (15 atoms): 23 s on 8 vCPUs (AMD EPYC)."]}